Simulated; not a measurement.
{"formula": "SrMg4ZnIn2", "space_group": "R-3m", "property": "electric field gradients and quadrupole couplings", "method": {"name": "r²SCAN", "program": "dft", "known_error": "In our tests on 74 crystals, 83 quadrupole couplings of various elements lay typically 10% from the measured ones, and within 25% four times in five, though small ones can be far off."}, "notes": ["The gradients are for atoms at rest. Vzz is the tensor's principal value of largest size. A coupling is the size of eQVzz/h, for the isotope's tabulated quadrupole moment Q (Stone, IAEA, INDC(NDS)-0833, 2021). A site's number counts its element's sites in the structure's order.", "Spin–orbit coupling is left out, which can move the gradients at and beside In. In our tests it moved some heavy elements' by next to nothing, and Bi's in Bi₂Se₃ by over half."], "values": {"sites": {"Sr": {"Vzz_1e21_V_per_m2": -1.22, "asymmetry": 0.0, "isotope": "87Sr", "quadrupole_coupling_size_MHz": 9.02, "highest_NQR_line_MHz": 1.5}, "Mg1": {"Vzz_1e21_V_per_m2": 0.04, "asymmetry": 0.0, "isotope": "25Mg", "quadrupole_coupling_size_MHz": 0.201, "highest_NQR_line_MHz": 0.06}, "Mg2": {"Vzz_1e21_V_per_m2": 1.25, "asymmetry": 0.0, "isotope": "25Mg", "quadrupole_coupling_size_MHz": 6.0, "highest_NQR_line_MHz": 1.8}, "Zn": {"Vzz_1e21_V_per_m2": 1.78, "asymmetry": 0.0, "isotope": "67Zn", "quadrupole_coupling_size_MHz": 5.24, "highest_NQR_line_MHz": 1.57}, "In": {"Vzz_1e21_V_per_m2": 8.24, "asymmetry": 0.0, "Vzz_axis": "along c", "isotope": "115In", "quadrupole_coupling_size_MHz": 154, "highest_NQR_line_MHz": 25.6}}}, "structure": {"cell": {"a": 4.944, "c": 27.761}, "sites": [["Sr", "3a", 0, 0, 0], ["Mg", "6c", 0, 0, 0.135], ["Mg", "6c", 0, 0, 0.4046], ["Zn", "3b", 0, 0, 0.5], ["In", "6c", 0, 0, 0.2522]], "relaxed_in": "r²SCAN", "starting_structure": "a calculated one from the Alexandria database"}, "ground_state": {"method": "r²SCAN", "program": "dft", "energy_above_hull_meV_per_atom": 108, "magnetic_order": "none"}, "notes_on_the_results": {"notes": ["By Löwdin's projections, In's p orbital along the axis of Vzz holds 1.12 electrons, and the two across it 1.18 each on average. These counts move charge from anions to cations, so they compare only between sites with like neighbours, and to about 0.03 electron. In our tests an imbalance of under 0.2 electron followed the gradient poorly.", "At Sr, Mg1, Mg2 and Zn, a coarser mesh of k-points may change the gradient by up to a quarter, or by 0.04 × 10²¹ V/m² where it is small."]}, "run_times": {"this_property": ["r²SCAN single point with electric field gradients, 2 runs (8 atoms): 9 s (1,323 k-points) and 19 s (2,646 k-points) on 16 vCPUs (AMD EPYC).", "r²SCAN single point (8 atoms, 500 k-points): 18 s on 4 vCPUs (AMD EPYC).", "Together these used 8.7 vCPU-minutes."]}}